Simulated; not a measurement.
{"formula": "PdSe2Cl6", "space_group": "C2/c", "property": "spin–orbit splittings at the band edges", "method": {"name": "r²SCAN with spin–orbit coupling", "program": "dft", "known_error": "In our tests on 11 semiconductors with no atom heavier than tellurium, r²SCAN's split-off energies were typically 5% under the measured ones (in Carrier and Wei, arXiv:cond-mat/0403409), while its gaps are usually too narrow, and its spin splittings have had only one test against measurement (Sakano et al., arXiv:1205.3005)."}, "notes": ["The bands, and so the gap, were made self-consistent with spin–orbit coupling, with no atom moved.", "The crystal has an inversion, which with time reversal keeps every level twofold, so no band's spins are split.", "Coordinates of k are in the reciprocal axes of the conventional cell."], "caution": "The crystal's structure or ground state is in some doubt; see the notes after the results.", "values": {"r²SCAN_gap_without_the_coupling_eV": 1.75, "r²SCAN_gap_with_the_coupling_eV": 1.73, "valence_top_at": "near k = (0.65, 0.35, 0.31)", "conduction_bottom_at": "near k = (0.65, 0.01, −0.49)", "valence_spin_splitting_meV": 0, "valence_spin_splitting_coefficient_α_eV_Å": 0, "conduction_spin_splitting_meV": 0, "conduction_spin_splitting_coefficient_α_eV_Å": 0}, "structure": {"cell": {"a": 16.461, "b": 8.273, "c": 7.043, "beta": 99.9}, "sites": [["Pd", "4e", 0, 0.1726, 0.25], ["Se", "8f", 0.1063, 0.1763, 0.0535], ["Cl", "8f", 0.0812, 0.1717, 0.5533], ["Cl", "8f", 0.1075, 0.4397, 0.0195], ["Cl", "8f", 0.2234, 0.1458, 0.2434]], "relaxed_in": "r²SCAN+rVV10", "starting_structure": "a measured one from the Crystallography Open Database"}, "ground_state": {"method": "r²SCAN+rVV10", "program": "dft", "energy_above_hull_meV_per_atom": 11, "magnetic_order": "none"}, "notes_on_the_results": {"notes": ["Without the coupling, neither edge is a threefold level that lies clear of the other bands, so no split-off energy is given.", "The remaining notes are on the crystal's structure and ground state.", "In our tests on crystals of molecules, so narrow a gap in r²SCAN+rVV10 was typically 25 to 40% narrower than HSE06's."]}, "run_times": {"this_property": ["r²SCAN single point (18 atoms, 24 k-points): 12 s on 4 vCPUs (AMD EPYC).", "r²SCAN single point (18 atoms, 90 k-points): 10 s on 16 vCPUs (AMD EPYC).", "r²SCAN single point with band energies, 3 runs (18 atoms, 24 k-points): from 13 s (bands at 66 k-points) to 14 s (bands at 60 k-points) on 16 vCPUs (AMD EPYC), summing to 40 s.", "r²SCAN+SOC single point with band energies (18 atoms, 24 k-points, with a search for the band edges over many further k-points): 25 s on 16 vCPUs (AMD EPYC).", "Together these used 21 vCPU-minutes."]}}